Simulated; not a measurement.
{"formula": "LaCuO3", "space_group": "P4/mbm", "property": "refractive index and optical absorption", "method": {"name": "r²SCAN by independent particles, moved to HSE06's gap, without excitons, local fields, phonons or spin–orbit coupling", "program": "dft", "known_error": "We have no test on magnets, and in our tests on 54 other crystals with direct gaps over 1.2 eV, it missed the refractive index measured below the gap by 3% on average."}, "notes": ["HSE06 can hold up moments and open a false gap in a compound of more than divalent copper that is really a metal.", "The onsets share the error of HSE06's gap. In our tests on nine magnetic oxides of copper, HSE06's gap was always wider than the measured one, by 1.4 eV on average.", "The remaining notes are on the crystal's structure and ground state.", "r²SCAN can choose the wrong magnetic order, or give one to a crystal that really has none."], "caution": "Some of these results are doubtful; see the notes after them.", "structure": {"cell": {"a": 5.417, "c": 3.891}, "sites": [["La", "2c", 0, 0.5, 0.5], ["Cu", "2a", 0, 0, 0], ["O", "2b", 0, 0, 0.5], ["O", "4g", 0.217, 0.717, 0]], "relaxed_in": "r²SCAN", "starting_structure": "a calculated one from the Alexandria database"}, "values": {"refractive_index_at_long_wavelengths": 3.35, "electronic_permittivity": 11.2, "refractive_index_at_589_nm": 5.22, "refractive_index_at_589_nm_by_polarisation": {"across c": 5.03, "along c": 5.57}, "birefringence_at_long_wavelengths": 0.162, "birefringence_at_589_nm": 0.542, "abbe_number": null, "onset_of_direct_absorption_at_1_per_μm_eV": 2.27, "onset_above_band_gap_eV": 0.6, "onset_of_direct_absorption_at_10_per_μm_eV": 2.28, "direct_absorption_at_589_nm_per_μm": 0, "efficiency_of_an_ideal_solar_cell_0.5_μm_thick_by_direct_absorption_percent": 11.7}, "ground_state": {"method": "r²SCAN", "program": "dft", "energy_above_hull_meV_per_atom": 14, "magnetic_order": "antiferromagnetic"}, "notes_on_the_results": {"notes": ["Every transition is moved up by 1.34 eV, which makes the least direct gap 2.27 eV, as in HSE06. The band gap in HSE06 is 1.67 eV, and without phonons nothing is absorbed between the two.", "The transition across r²SCAN's least direct gap is allowed: its Kane energy 2|p|²/m is 1.33 eV, as a mean over polarisations (1.0 across c and 2.0 along c). Several states lie at each end, and the Kane energy is summed over those at one end. Another strong transition lies only 0.11 eV higher, and isn't counted.", "Up to 9 eV, the mean ε₂, smoothed by 0.1 eV, has peaks of 44 at 2.4 eV and 4.1 at 7.1 eV.", "The mean index doesn't rise from 656 nm to 486, where it is 4.43 and 3.41, so it has no Abbe number.", "Sunlight (AM1.5G) offers 23.4 mA/cm² above the band gap of 1.67 eV, of which a film 500 nm thick on a mirror, with no reflection at its front, absorbs 9.5 by direct transitions. With only the radiative loss of a perfect absorber with that gap, a film's efficiency would be 11.7%. With so indirect a gap a real film also absorbs with a phonon's help, as silicon does, and could be far more efficient. That is as uncertain as the absorption near the edge.", "The shift exceeds the gap that it corrects, so the strength of the absorption near the edge is uncertain. Where that absorption is strong, the index is uncertain too, even at long wavelengths. In a magnet one shift for all transitions is crude, and those within an ion's own shell, which colour many such crystals, are missing. r²SCAN misplaces the f levels of La, so the transitions from or to them are unreliable.", "The remaining notes are on the crystal's structure and ground state.", "The crystal lies 14 meV per atom above another structure of this formula, a measured one (COD 1551940) in space group R-3c.", "Without a U, the gap in r²SCAN of a compound with moments on an open d shell can be several times too narrow."]}, "run_times": {"this_property": ["HSE06 single point with band energies (20 atoms, 32 k-points, bands at 6 k-points, spin-polarised): 34 s on 16 vCPUs (AMD EPYC).", "r²SCAN single point with independent-particle optics (20 atoms, 245 k-points, 197 bands, k·p interpolation between the k-points, spin-polarised): 46 s on 16 vCPUs (AMD EPYC).", "r²SCAN single point with independent-particle optics (20 atoms, 245 k-points, 1 k-point for the optics, 74 empty bands, spin-polarised): 11 s on 16 vCPUs (AMD EPYC).", "Together these used 24 vCPU-minutes."]}}